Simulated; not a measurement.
{"formula": "ErAu2", "space_group": "I4/mmm", "property": "relaxed structure and ground state", "method": {"name": "r²SCAN", "program": "our DFT code", "spin_orbit_shift_from": {"band gap": "r²SCAN+SOC in VASP"}, "in_general": "The crystal is relaxed with density functional theory in our DFT code, a plane-wave PAW code, using r²SCAN, a meta-GGA functional, with spin. DFT starts from a learned potential's guess (PET-MAD or PET-OMat) where that lies near the starting structure, and from the starting structure too where the guess goes far. A few collinear magnetic orders are tried wherever a moment survives, and the relaxation keeps the starting symmetry unless such an order lowers it. All this is at 0 K, for perfectly ordered crystals, without zero-point energy, spin–orbit coupling, a Hubbard U or long-range dispersion forces.", "caveats": ["Holding 4f in the core leaves false steps in formation energy. Beyond La's own error against measurement, our sesquioxides in plain r²SCAN are bound too weakly by 0.4 eV for each Pr, 0.25 for Nd and 0.1 for Sm, and too strongly by up to 0.1 for Tb to Er and 0.2 for Tm.", "The steps are smaller in alloys. The energy above competing phases mostly cancels these steps. A frozen 4f shell overstates the lanthanides' contraction. In our r²SCAN tests against measured cells, insulators' volumes were typically 2% too large with Pr or Nd and 1 to 2% too small with Dy to Tm, against 0.5% too large with Y, La or Lu.", "Our PAW files hold the 4f electrons of Er in the core, as those of a trivalent ion, so its 4f moments and levels are left out unless a method treats that shell by name."]}, "notes": ["Er is calculated as trivalent, with its 4f electrons held in the core, so their moment and levels are left out. Its PAW file is pslibrary's, regenerated by Quantum ESPRESSO 7.5's atomic code with an added f projector that was set by agreement with VASP.", "Holding 4f in the core leaves false steps in formation energy. Beyond La's own error against measurement, our sesquioxides in plain r²SCAN are bound too weakly by 0.4 eV for each Pr, 0.25 for Nd and 0.1 for Sm, and too strongly by up to 0.1 for Tb to Er and 0.2 for Tm. Gd's and Lu's, with 4f in the valence, are 0.15 and 0.2 too weak on that scale. The steps are smaller in alloys. The energy above competing phases mostly cancels these steps. A frozen 4f shell overstates the lanthanides' contraction. In our r²SCAN tests against measured cells, insulators' volumes were typically 2% too large with Pr or Nd and 1 to 2% too small with Dy to Tm, against 0.5% too large with Y, La or Lu."], "structure": {"cell": {"a": 3.686, "c": 8.933}, "sites": [["Er", "2a", 0, 0, 0], ["Au", "4e", 0, 0, 0.3354]], "relaxed_in": "r²SCAN", "starting_structure": "a measured one from the Crystallography Open Database", "before_relaxation": {"space_group": "I4/mmm", "cell": {"a": 3.662, "c": 8.92}, "sites": [["Er", "2a", 0, 0, 0], ["Au", "4e", 0, 0, 0.333]]}}, "values": {"volume_Å3_per_atom": 20.22, "density_g_per_cm3": 15.36, "band_gap_eV": 0.0, "band_gap_with_spin_orbit_eV": 0.0, "magnetic_order_without_4f_moments": "none"}, "measured": ["Measured at an unlisted temperature: a = 3.662 Å and c = 8.920 Å (Atoji, The Journal of Chemical Physics, 1972; COD 1510393). The relaxed volume is 1.5% larger. In the measured cell, the relaxed fractional coordinates put every atom within 0.03 Å of its measured place."], "notes_on_the_results": {"notes": ["Relaxed ErAu₂: space group I4/mmm, 3 atoms in the primitive cell, 20.22 Å³ per atom, 15.36 g/cm³", "Neighbours: Er has 10 Au (8 at 2.99 and 2 at 3.00 Å). Au has 5 Au (1 at 2.94 and 4 at 3.02 Å) and 5 Er (4 at 2.99 and 1 at 3.00 Å). The shortest Er–Er distance is 3.69 Å.", "Formation energy: −0.967 eV per atom, from hcp Er (space group P6_3/mmc) and fcc Au (space group Fm-3m).", "Magnetism: no moments. No lower state came from starting with parallel spins. Er's 4f moment is left out, since its 4f electrons are held in the core.", "Band gap (r²SCAN): none, so it is a metal. The density of states at the Fermi level, averaged over about 0.1 eV, is 0.32 per eV per atom.", "In VASP's r²SCAN it is a metal with spin–orbit coupling and without it. The coupling raises the density of states at the Fermi level by 0.01 per eV per atom, which would take the value in our DFT code's r²SCAN to 0.33.", "In VASP's r²SCAN the coupling raises the formation energy by 0.004 eV per atom, which would take the value in our DFT code's r²SCAN to −0.963."]}, "run_times": {"this_calculation": ["Our DFT code, r²SCAN single point, 4 runs (3 atoms): from 5 s (147 k-points, spin-polarised) to 6 s (512 k-points, spin-polarised, light settings) on 4 vCPUs (Intel Xeon), summing to 21 s.", "Our DFT code, r²SCAN relaxation (3 atoms, 600 k-points, 7 steps): 9 s on 4 vCPUs (Intel Xeon).", "Our DFT code, r²SCAN relaxation (3 atoms, 3,888 k-points, 6 steps): 13 s on 16 vCPUs (Intel Xeon).", "Our DFT code, r²SCAN single point with band energies (3 atoms, 864 k-points, bands at 336 k-points): 11 s on 4 vCPUs (Intel Xeon)."]}}